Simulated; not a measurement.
{"formula": "Th8Tc3Te4S", "space_group": "R-3m", "property": "relaxed structure and formation energy", "method": {"name": "r²SCAN+rVV10", "program": "our DFT code"}, "notes": ["A learned potential took the relaxation's first steps, and DFT finished it. No distortion of lower symmetry was looked for, except any that an order of spins or orbitals brings, so the crystal may be unstable against one.", "The values with spin–orbit coupling rest on a further run, with no atom moved. All the others leave it out. In our tests on ThN and ThTe, the coupling raised the formation energy by 0.01 eV per atom in our DFT code, but by 0.06 and 0.03 in VASP.", "The hull is built from a list of measured and predicted phases of these elements, in the same method. Most of those were relaxed by a learned potential and then loosely by DFT, which in a few left the potential's cell as it was.", "In our tests the cohesive energies of 22 transition metals missed by 0.4 eV per atom on average, and a compound carries its elements' errors in proportion.", "In our tests the cohesive energies of Th to Cm missed by up to 1 eV per atom.", "The density takes Tc's mass number as 98.", "The states at the Fermi level are averaged over about 0.1 eV.", "A label such as Th1 counts that element's sites, in the structure's order.", "Our list of phases has no other structure of this formula, so none was compared."], "values": {"formation_energy_eV_per_atom": -0.949, "energy_above_hull_meV_per_atom": 17, "cohesive_energy_eV_per_atom": 6.19, "band_gap_eV": 0.0, "states_at_fermi_level_per_eV_per_atom": 0.64, "unenhanced_sommerfeld_coefficient_mJ_per_K2_per_mol_of_atoms": 1.51, "density_g_per_cm3": 9.64, "volume_Å3_per_atom": 28.99, "magnetic_order": "none", "formation_energy_with_spin_orbit_eV_per_atom": -0.939, "band_gap_with_spin_orbit_eV": 0.0, "states_at_fermi_level_with_spin_orbit_per_eV_per_atom": 0.65, "dimensions_of_bonding": 3, "is_polar": false, "nearest_neighbours_Å": {"Th–Tc": 2.82, "Th–S": 2.98, "Th–Te": 3.22}, "neighbours": {"Th1": "3 Tc at 2.87 Å, 3 Te at 3.32 Å and 3 Th at 3.83 Å", "Th2": "2 Tc at 2.82 Å, 1 S at 2.98 Å, 3 Te (1 at 3.22 and 2 at 3.36 Å) and 5 Th (1 at 3.83 and 4 at 3.99 Å)", "Tc": "6 Th (4 at 2.82 and 2 at 2.87 Å) [octahedron, angles 85 to 95°]", "Te1": "6 Th at 3.22 Å [TeTh₆ octahedron, angles 76 to 104°]", "Te2": "6 Th (2 at 3.32 and 4 at 3.36 Å) [TeTh₆ octahedron, angles 78 to 102°]", "S": "6 Th at 2.98 Å [STh₆ octahedron, angles 84 to 96°]"}, "lowest_mixture_of_other_formulas": [{"formula": "Th6TcTe5", "space_group": "C2/m", "share_of_atoms": 0.6, "formation_energy_eV_per_atom": -1.111, "structure_is_from": "Alexandria"}, {"formula": "ThTc2", "space_group": "P6_3/mmc", "share_of_atoms": 0.15, "formation_energy_eV_per_atom": -0.126, "structure_is_from": "the Materials Project"}, {"formula": "ThS", "space_group": "Fm-3m", "share_of_atoms": 0.125, "formation_energy_eV_per_atom": -2.076, "structure_is_from": "the Materials Project"}, {"formula": "Th7Tc3", "space_group": "P6_3mc", "share_of_atoms": 0.125, "formation_energy_eV_per_atom": -0.173, "structure_is_by_analogy": true}], "energy_above_that_mixture_meV_per_atom": 17}, "structure": {"cell": {"a": 8.404, "c": 22.747}, "sites": [["Th", "6c", 0, 0, 0.234], ["Th", "18h", 0.1581, 0.8419, 0.0992], ["Tc", "9d", 0.5, 0, 0.5], ["Te", "3a", 0, 0, 0], ["Te", "9e", 0.5, 0, 0], ["S", "3b", 0, 0, 0.5]], "relaxed_in": "r²SCAN+rVV10", "before_relaxation": {"source": "a calculated one from the Alexandria database", "space_group": "R-3m", "cell": {"a": 8.437, "c": 22.82}, "sites": [["Th", "6c", 0, 0, 0.2342], ["Th", "18h", 0.159, 0.841, 0.0991], ["Tc", "9d", 0.5, 0, 0.5], ["Te", "3a", 0, 0, 0], ["Te", "9e", 0.5, 0, 0], ["S", "3b", 0, 0, 0.5]]}}, "notes_on_the_results": {"notes": ["Through its 3 Te, Th1 shares edges with 3 Th, and corners with 9 Th (Th–Te–Th 78 to 180°). Through its 3 Te and 1 S, Th2 shares edges with 5 Th, and corners with 10 Th (Th–Te/S–Th 76 to 180°). That count leaves out Tc.", "The formation energy is relative to fcc Th, hcp Tc, trigonal Te and orthorhombic S₈.", "Technetium and thorium have no stable isotopes, so this crystal is radioactive.", "No lower state came from starting with parallel or opposed spins."], "on_the_method": {"known_error": "On compounds with a large volume per atom in our tests, it missed measured formation enthalpies by 0.06 eV per atom and volumes by 1.7% on average. Its competing phases and elements may have used any of our builds. Put on one zero, their energies agreed within 0.13 meV per atom in nine of ten, but about one magnetic run in fifty ended in another state."}}, "run_times": {"relaxation_and_ground_state": ["The learned potential PET-MAD, first guess at the structure, which DFT may not use (16 atoms): 11 s on 4 vCPUs (AMD EPYC).", "Our DFT code, r²SCAN+rVV10 single point, 3 runs (16 atoms): from 35 s (98 k-points, light settings) to 56 s (25 k-points, spin-polarised) on 4 vCPUs (Intel Xeon), summing to 2.2 min.", "Our DFT code, r²SCAN+rVV10 single point, 9 runs: from 11 s to 43 s (both of those: 16 atoms, 108 k-points, spin-polarised, light settings) on 16 vCPUs, summing to 3.8 min.", "Our DFT code, r²SCAN+rVV10 relaxation (16 atoms, 108 k-points, 5 steps): 27 s on 16 vCPUs (Intel Xeon).", "Our DFT code, r²SCAN+rVV10 single point with band energies (16 atoms, 100 k-points, bands at 65 k-points): 27 s on 16 vCPUs (Intel Xeon).", "Our DFT code, r²SCAN+rVV10 single point with density of states (16 atoms, 50 k-points, 400-point k-mesh for the density of states): 11 s on 16 vCPUs (AMD EPYC).", "Our DFT code, r²SCAN+rVV10+SOC single point with density of states (16 atoms, 50 k-points, 400-point k-mesh for the density of states): 36 s on 16 vCPUs (AMD EPYC).", "Together these used 97 vCPU-minutes."]}}